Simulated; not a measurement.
{"formula": "SrNH", "space_group": "Pnma", "property": "point defect", "of": {"defect": "S on N's site"}, "method": {"name": "HSE06 supercell at one k-point, with the atoms held where r²SCAN left them after a search in PBEsol, and corrected for its size", "program": "VASP 6.6.1, with our DFT code for the band gap and the permittivities, and pydefect 0.10.1 for the correction"}, "notes": ["Charges from +1 to −1 were calculated, in a supercell of 72 atoms whose images lie 10.2 Å apart. There, at one mean-value k-point, away from Γ, VASP relaxed 13 defect structures with PBEsol, and then, with r²SCAN, the best at each charge that the defect held. A relaxation stops, often at its first step in the second functional, once it is predicted to gain under 4 meV more in the first or 8 meV in the second, and that gain is counted. One that runs out of steps may have up to 50 meV left. The size correction (after Kumagai and Oba) uses a static permittivity of 18 to 45 by axis.", "Only the nearest neighbours are listed, so longer bonds may be left out.", "The remaining notes are on the crystal's structure and ground state.", "The gap in r²SCAN is typically 20 to 30% too narrow, by our tests."], "caution": "Some of these results are doubtful; see the notes after them.", "values": {"host_band_gap_eV": 3.17, "stable_charges": null, "transition_levels": [{"charges": "+1/-1", "above_valence_band_eV": null, "below_conduction_band_eV": null}]}, "structure": {"cell": {"a": 7.535, "b": 3.945, "c": 5.6}, "sites": [["Sr", "4c", 0.1472, 0.25, 0.1918], ["N", "4c", 0.1156, 0.25, 0.7371], ["H", "4c", 0.018, 0.25, 0.6084]], "relaxed_in": "r²SCAN", "starting_structure": "a calculated one from the Materials Project"}, "ground_state": {"method": "r²SCAN", "program": "our DFT code", "energy_above_hull_meV_per_atom": 0, "magnetic_order": "none"}, "notes_on_the_results": {"notes": ["VASP then ran HSE06 on two of the defect's structures and on the perfect cell, with the atoms held. Those are the states that were stable in r²SCAN or might become so, and the hybrid hasn't tested any other charge. The valence-band top is the perfect cell's highest level, moved by r²SCAN's step from its k-point to the true top, and the gap of 3.2 eV is HSE06's by our DFT code.", "As the Fermi level rises through the gap, the defect's charge seems to go from +1 to −1. (+1/−1) isn't settled: at a charge of 0, the search for a trapped electron found only one that has at most a quarter of its orbital on any one atom, and whose depth this method can't give. Whatever that state's energy, the charges +1 and −1 cross 2.61 eV above the valence-band top and 0.56 eV below the conduction-band bottom, so the donor level is at least that deep. The charge of −1 may not be stable at all, since the state at a charge of 0 may lie lower.", "Counting from the valence-band top, the study from r²SCAN's energies, in the same gap, has (+1/−1) unsettled at 2.53 eV.", "At a charge of +1, it has 2 H at 2.44 to 2.64 Å and 6 Sr at 2.88 to 3.00 Å, where N had 1 H at 1.03 Å and 6 Sr at 2.56 to 3.06 Å, and one H atom has moved 1.8 Å away from the defect's site. At a charge of −1, it has 4 H at 2.60 to 3.04 Å and 6 Sr at 2.75 to 3.08 Å, where N had 1 H at 1.03 Å and 6 Sr at 2.56 to 3.06 Å, and lies 0.4 Å off the site, and 2 H atoms have moved 1.0 to 1.2 Å off their sites.", "HSE06 often makes so wide a gap too narrow, by a few tenths of an eV or, in the widest, by over 2 eV, so levels may lie further from one edge or both than is given, and one just inside the true gap may be missed.", "The remaining notes are on the crystal's structure and ground state.", "Learned potentials relaxed some other structures of this formula and put them higher, and DFT didn't calculate them, so one may still be lower."], "on_the_method": {"known_error": "Twenty donors' levels were 0.13 eV from measured ones on average, but the eight deeper than 0.1 eV were 0.3 off and the worst 1.2."}}, "run_times": {"this_property": ["Our DFT code, r²SCAN single point (12 atoms, 48 k-points): 6 s on 4 vCPUs (Intel Xeon).", "Our DFT code, HSE06 single point with band energies (12 atoms, 64 k-points, bands at 1 k-point): 32 s on 16 vCPUs (AMD EPYC).", "Our DFT code, r²SCAN single point with band energies (12 atoms, 108 k-points, bands at 4 k-points): 8 s on 4 vCPUs (Intel Xeon).", "Our DFT code, r²SCAN DFPT Γ-point phonons, permittivity and Born charges with their ground state (12 atoms, 96 k-points, further k-points of its own for the field's response): 24 s on 16 vCPUs (AMD EPYC).", "pydefect, finite-size charge corrections, 24 runs: 2 to 5 s each on 4 vCPUs, summing to 77 s.", "Its runs, timed or not, include those on the perfect crystal, and the semilocal search for the defect's structures."]}}